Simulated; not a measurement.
{"formula": "CsRbSn2As2", "space_group": "P3m1", "property": "effective masses", "method": {"name": "r²SCAN+rVV10 without spin–orbit coupling or phonons, as the bare bands' conductivity masses, averaged over each edge's carriers at 300 K", "program": "The DFT code and BoltzTraP2 26.3.1", "known_error": "In our tests against HSE06 with spin–orbit coupling, r²SCAN's mean masses were 8% off for the electrons of 12 semiconductors and 13% off for the holes of nine, which were mostly too light."}, "notes": ["A carrier's mass is the harmonic mean over directions.", "The distance to the next band is the least at one k-point, among the states within 0.1 eV of the edge.", "Spin–orbit coupling on its heavy atoms can change the masses markedly.", "Coordinates of k are in the reciprocal axes of the conventional cell."], "caution": "Some of these results are doubtful; see the notes after them.", "values": {"electron_mass_mₑ": 0.14, "electron_masses_by_direction_mₑ": {"in the ab plane": 0.13, "along c": 0.17}, "electron_density_of_states_mass_mₑ": 0.13, "effective_density_of_conduction_states_at_300_K_per_cm3": 1.2e+18, "conduction_bottom_at": "Γ", "distance_to_the_next_conduction_band_eV": 0.5, "hole_mass_mₑ": 0.37, "hole_masses_by_direction_mₑ": {"in the ab plane": 1.0, "along c": 0.16}, "hole_density_of_states_mass_mₑ": 0.98, "effective_density_of_valence_states_at_300_K_per_cm3": 2.4e+19, "valence_top_at": "near k = (0.05, 0, 0)", "distance_to_the_next_valence_band_eV": 0.83}, "structure": {"cell": {"a": 4.174, "c": 13.566}, "sites": [["Cs", "1a", 0, 0, 0], ["Rb", "1b", "1/3", "2/3", 0.5004], ["Sn", "1c", "2/3", "1/3", 0.2284], ["Sn", "1c", "2/3", "1/3", 0.7149], ["As", "1a", 0, 0, 0.324], ["As", "1b", "1/3", "2/3", 0.8103]], "relaxed_in": "r²SCAN+rVV10", "starting_structure": "a calculated one from the Open Quantum Materials Database"}, "ground_state": {"method": "r²SCAN+rVV10", "program": "dft", "energy_above_hull_meV_per_atom": 5, "magnetic_order": "none"}, "notes_on_the_results": {"notes": ["HSE06 puts the valence top at Γ, so the holes' masses may differ from these.", "The remaining notes are on the crystal's structure and ground state.", "At its size, the gap in r²SCAN+rVV10 is typically 20 to 40% too narrow, by our tests, and can be under half the real one."]}, "run_times": {"this_property": ["r²SCAN+rVV10 single point with band energies, 2 runs (6 atoms, 144 k-points): 5 s (bands at 1 k-point) and 11 s (bands at 36 k-points) on 4 vCPUs.", "r²SCAN+rVV10 single point with band energies, 5 runs (6 atoms, 144 k-points): from 5 s (bands at 134 k-points) to 16 s (bands at 320 k-points) on 16 vCPUs, summing to 55 s.", "BoltzTraP2, band interpolation and Boltzmann transport (6 atoms, 3 bands, 443 irreducible k-points): 19 s on 4 vCPUs (AMD EPYC).", "Together these used 17 vCPU-minutes."]}}